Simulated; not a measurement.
{"formula": "Ba2AuSn3", "space_group": "Fmmm", "property": "Mössbauer parameters", "of": {"nucleus": "197Au"}, "method": {"name": "r²SCAN", "program": "dft", "known_error": "Those of linear gold(I) were 11 to 38% too small, and those of square-planar gold(III) up to 1.9 mm/s off, most of all where the measured one is near zero."}, "notes": ["Spin–orbit coupling is left out, which can move the gradients at and beside Au and Sn. In our tests it moved some heavy elements' by next to nothing, and Bi's in Bi₂Se₃ by over half.", "The line was fitted to shifts from −1.47 to +2.45 mm/s, so one outside that range may be further off."], "structure": {"cell": {"a": 9.613, "b": 10.168, "c": 16.61}, "sites": [["Ba", "8f", 0.25, 0.25, 0.25], ["Ba", "8h", 0, 0.2465, 0], ["Au", "8i", 0, 0, 0.3333], ["Sn", "8i", 0, 0, 0.171], ["Sn", "16n", 0.2424, 0, 0.4146]], "relaxed_in": "r²SCAN", "starting_structure": "a calculated one from the Open Quantum Materials Database"}, "values": {"sites": {"Au": {"isomer_shift_mm_per_s": null, "quadrupole_splitting_mm_per_s": 2.66, "Vzz_1e21_V_per_m2": 25.0, "asymmetry": 0.02, "Vzz_axis": "along b"}}}, "ground_state": {"method": "r²SCAN", "program": "dft", "energy_above_hull_meV_per_atom": 0, "magnetic_order": "none"}, "notes_on_the_results": {"notes": ["The parameters are for atoms at rest. Velocities are for the γ ray of 77.3 keV. The splitting has the sign of eQVzz, for the ground level's tabulated quadrupole moment Q of +547 mb (Stone, IAEA, INDC(NDS)-0833, 2021).", "At Au the isomer shift comes out as +3.10 mm/s.", "By Löwdin's projections in the DFT code, Au's d orbitals hold 9.68 electrons, and dxy + dx²−y² − (dxz + dyz)/2 − dz² is −0.06, with z along the axis of Vzz. These counts move charge from anions to cations, so they compare only between sites with like neighbours, and to about 0.03 electron. A positive imbalance makes Vzz more positive, but uneven p orbitals, which aren't counted, often outweigh it.", "The isomer shift is against a source in Pt, from the density at the nucleus by a straight line that is fitted to the measured shifts of 12 sites. It misses those by nearly a fifth of their range, so the shift isn't given as a value."]}, "run_times": {"this_property": ["r²SCAN single point with electric field gradients (12 atoms, 512 k-points): 81 s on 4 vCPUs (Intel Xeon).", "r²SCAN single point with electric field gradients on a coarser k-mesh as a check (12 atoms, 200 k-points): 41 s on 4 vCPUs (Intel Xeon).", "r²SCAN single point (12 atoms, 200 k-points): 41 s on 4 vCPUs (AMD EPYC).", "Together these used 11 vCPU-minutes."]}}